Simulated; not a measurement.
{"formula": "C17H14CoN2O4", "space_group": "P-1", "property": "electric field gradients and quadrupole couplings", "method": {"name": "r²SCAN+rVV10", "program": "dft", "known_error": "In our tests on 74 crystals, none a known magnet or with a U, 83 quadrupole couplings lay typically 10% from the measured ones, but small ones can be far off, and in four salts with nearly degenerate d orbitals Fe's Mössbauer splittings were mostly 1.6 to 3 times too large."}, "notes": ["The gradients are for atoms at rest. Vzz is the tensor's principal value of largest size. A coupling is the size of eQVzz/h, for the isotope's tabulated quadrupole moment Q (Stone, IAEA, INDC(NDS)-0833, 2021). A site's number counts its element's sites in the structure's order.", "The gradients are those of the magnetic state, whose order, uneven filling of the orbitals or slight distortion can give a site a gradient or an asymmetry that the structure's symmetry forbids. Where it makes a site's atoms differ, the largest is given. An NQR line leaves out the hyperfine field of that order, which would split it.", "Our tests had no ²H, and no ¹⁴N in a molecule. Where water or a CH₃, NH₃ or NH₄ group turns, a measured coupling is an average, and can be far smaller.", "The remaining notes are on the crystal's structure and ground state.", "Without a U, the gap in r²SCAN+rVV10 of a compound with moments on an open d shell can be several times too narrow.", "r²SCAN+rVV10 can choose the wrong magnetic order, or give one to a crystal that really has none."], "caution": "Some of these results are doubtful; see the notes after them.", "structure": {"cell": {"a": 6.745, "b": 9.352, "c": 10.883, "alpha": 87.63, "beta": 89.48, "gamma": 88.82}, "sites": [["N", "2i", 0.231, 0.1687, 0.4032], ["N", "2i", 0.2451, 0.0718, 0.178], ["H", "2i", 0.1185, 0.224, 0.9883], ["H", "2i", 0.105, 0.4042, 0.603], ["H", "2i", 0.1442, 0.4314, 0.4418], ["H", "2i", 0.1474, 0.0854, 0.8827], ["H", "2i", 0.2249, 0.1807, 0.7095], ["H", "2i", 0.2586, 0.9147, 0.6941], ["H", "2i", 0.2824, 0.4815, 0.9437], ["H", "2i", 0.293, 0.407, 0.7974], ["H", "2i", 0.2687, 0.8492, 0.9441], ["H", "2i", 0.2968, 0.7059, 0.5566], ["H", "2i", 0.2998, 0.6677, 0.1154], ["H", "2i", 0.3088, 0.6151, 0.3452], ["H", "2i", 0.3475, 0.4257, 0.5431], ["H", "2i", 0.3559, 0.181, 0.931], ["Co", "2i", 0.2171, 0.2813, 0.2354], ["C", "2i", 0.0975, 0.587, 0.8094], ["C", "2i", 0.2026, 0.38, 0.5258], ["C", "2i", 0.2226, 0.2223, 0.5146], ["C", "2i", 0.2144, 0.1359, 0.9602], ["C", "2i", 0.2334, 0.1319, 0.6211], ["C", "2i", 0.2528, 0.9862, 0.6129], ["C", "2i", 0.2444, 0.0275, 0.0631], ["C", "2i", 0.2507, 0.0249, 0.3935], ["C", "2i", 0.262, 0.9278, 0.4957], ["C", "2i", 0.2873, 0.5077, 0.8448], ["C", "2i", 0.2591, 0.973, 0.2722], ["C", "2i", 0.268, 0.8816, 0.0386], ["C", "2i", 0.2781, 0.8245, 0.2555], ["C", "2i", 0.285, 0.7805, 0.1335], ["C", "2i", 0.2829, 0.7783, 0.4765], ["C", "2i", 0.2907, 0.7285, 0.3605], ["C", "2i", 0.4691, 0.5931, 0.8125], ["O", "2i", 0.0597, 0.482, 0.2033], ["O", "2i", 0.0953, 0.7222, 0.7949], ["O", "2i", 0.4398, 0.3432, 0.1053], ["O", "2i", 0.469, 0.3998, 0.2973]], "relaxed_in": "r²SCAN+rVV10", "starting_structure": "a measured one from the Crystallography Open Database"}, "values": {"sites": {"N1": {"Vzz_1e21_V_per_m2": -6.19, "asymmetry": 0.07, "isotope": "14N", "quadrupole_coupling_size_MHz": 3.06, "highest_NQR_line_MHz": 2.35}, "N2": {"Vzz_1e21_V_per_m2": -6.54, "asymmetry": 0.02, "isotope": "14N", "quadrupole_coupling_size_MHz": 3.23, "highest_NQR_line_MHz": 2.44}, "H1": {"Vzz_1e21_V_per_m2": 2.81, "asymmetry": 0.04, "isotope": "2H", "quadrupole_coupling_size_MHz": 0.194, "highest_NQR_line_MHz": 0.148}, "H2": {"Vzz_1e21_V_per_m2": 2.74, "asymmetry": 0.04, "isotope": "2H", "quadrupole_coupling_size_MHz": 0.189, "highest_NQR_line_MHz": 0.144}, "H3": {"Vzz_1e21_V_per_m2": 2.81, "asymmetry": 0.05, "isotope": "2H", "quadrupole_coupling_size_MHz": 0.194, "highest_NQR_line_MHz": 0.148}, "H4": {"Vzz_1e21_V_per_m2": 2.82, "asymmetry": 0.04, "isotope": "2H", "quadrupole_coupling_size_MHz": 0.195, "highest_NQR_line_MHz": 0.148}, "H5": {"Vzz_1e21_V_per_m2": 2.91, "asymmetry": 0.08, "isotope": "2H", "quadrupole_coupling_size_MHz": 0.201, "highest_NQR_line_MHz": 0.155}, "H6": {"Vzz_1e21_V_per_m2": 2.73, "asymmetry": 0.05, "isotope": "2H", "quadrupole_coupling_size_MHz": 0.189, "highest_NQR_line_MHz": 0.144}, "H7": {"Vzz_1e21_V_per_m2": 2.65, "asymmetry": 0.03, "isotope": "2H", "quadrupole_coupling_size_MHz": 0.183, "highest_NQR_line_MHz": 0.139}, "H8": {"Vzz_1e21_V_per_m2": 2.81, "asymmetry": 0.03, "isotope": "2H", "quadrupole_coupling_size_MHz": 0.194, "highest_NQR_line_MHz": 0.147}, "H9": {"Vzz_1e21_V_per_m2": 2.77, "asymmetry": 0.08, "isotope": "2H", "quadrupole_coupling_size_MHz": 0.192, "highest_NQR_line_MHz": 0.147}, "H10": {"Vzz_1e21_V_per_m2": 2.77, "asymmetry": 0.07, "isotope": "2H", "quadrupole_coupling_size_MHz": 0.191, "highest_NQR_line_MHz": 0.147}, "H11": {"Vzz_1e21_V_per_m2": 2.83, "asymmetry": 0.06, "isotope": "2H", "quadrupole_coupling_size_MHz": 0.196, "highest_NQR_line_MHz": 0.149}, "H12": {"Vzz_1e21_V_per_m2": 2.75, "asymmetry": 0.07, "isotope": "2H", "quadrupole_coupling_size_MHz": 0.19, "highest_NQR_line_MHz": 0.146}, "H13": {"Vzz_1e21_V_per_m2": 2.72, "asymmetry": 0.04, "isotope": "2H", "quadrupole_coupling_size_MHz": 0.188, "highest_NQR_line_MHz": 0.143}, "H14": {"Vzz_1e21_V_per_m2": 2.78, "asymmetry": 0.04, "isotope": "2H", "quadrupole_coupling_size_MHz": 0.192, "highest_NQR_line_MHz": 0.146}, "Co": {"Vzz_1e21_V_per_m2": -6.72, "asymmetry": 0.32, "Vzz_axis": "at 60° to its shortest bond (to N)", "isotope": "59Co", "quadrupole_coupling_size_MHz": 68.2, "highest_NQR_line_MHz": 14.5}, "C1": {"Vzz_1e21_V_per_m2": 3.96, "asymmetry": 0.26}, "C2": {"Vzz_1e21_V_per_m2": 0.92, "asymmetry": 0.24}, "C3": {"Vzz_1e21_V_per_m2": 3.31, "asymmetry": 0.61}, "C4": {"Vzz_1e21_V_per_m2": 0.9, "asymmetry": 0.19}, "C5": {"Vzz_1e21_V_per_m2": 2.59, "asymmetry": 0.25}, "C6": {"Vzz_1e21_V_per_m2": 3.88, "asymmetry": 0.15}, "C7": {"Vzz_1e21_V_per_m2": 3.11, "asymmetry": 0.65}, "C8": {"Vzz_1e21_V_per_m2": -2.28, "asymmetry": 0.9}, "C9": {"Vzz_1e21_V_per_m2": 2.73, "asymmetry": 0.11}, "C10": {"Vzz_1e21_V_per_m2": -0.82, "asymmetry": 0.9}, "C11": {"Vzz_1e21_V_per_m2": -2.23, "asymmetry": 0.92}, "C12": {"Vzz_1e21_V_per_m2": 2.94, "asymmetry": 0.22}, "C13": {"Vzz_1e21_V_per_m2": 2.83, "asymmetry": 0.14}, "C14": {"Vzz_1e21_V_per_m2": 3.78, "asymmetry": 0.16}, "C15": {"Vzz_1e21_V_per_m2": 3.01, "asymmetry": 0.38}, "C16": {"Vzz_1e21_V_per_m2": 3.03, "asymmetry": 0.38}, "C17": {"Vzz_1e21_V_per_m2": 3.72, "asymmetry": 0.29}, "O1": {"Vzz_1e21_V_per_m2": -10.1, "asymmetry": 0.74, "isotope": "17O", "quadrupole_coupling_size_MHz": 6.23, "highest_NQR_line_MHz": 1.72}, "O2": {"Vzz_1e21_V_per_m2": -9.84, "asymmetry": 0.77, "isotope": "17O", "quadrupole_coupling_size_MHz": 6.09, "highest_NQR_line_MHz": 1.67}, "O3": {"Vzz_1e21_V_per_m2": -9.78, "asymmetry": 0.73, "isotope": "17O", "quadrupole_coupling_size_MHz": 6.06, "highest_NQR_line_MHz": 1.68}, "O4": {"Vzz_1e21_V_per_m2": -9.8, "asymmetry": 0.71, "isotope": "17O", "quadrupole_coupling_size_MHz": 6.07, "highest_NQR_line_MHz": 1.68}}}, "ground_state": {"method": "r²SCAN+rVV10", "program": "dft", "energy_above_hull_meV_per_atom": 151, "magnetic_order": "ferromagnetic", "kind_of_order_is_decided_in_this_method": false}, "notes_on_the_results": {"notes": ["By Löwdin's projections, Co's d orbitals hold 7.27 electrons, and dxy + dx²−y² − (dxz + dyz)/2 − dz² is −0.16, with z along the axis of Vzz. These counts move charge from anions to cations, so they compare only between sites with like neighbours, and to about 0.03 electron. A positive imbalance makes Vzz more positive, but uneven p orbitals, which aren't counted, often outweigh it.", "Where the asymmetry is near 1, Vzz's sign and axis say little.", "The remaining notes are on the crystal's structure and ground state.", "Its volume ends 6% smaller than in the measured structure from which it began. The calculation leaves out thermal and zero-point expansion.", "The magnetic order is undecided, since the lowest states are too close to rank with confidence."]}, "run_times": {"this_property": ["r²SCAN+rVV10 single point with electric field gradients (76 atoms, 60 k-points, spin-polarised): 2.5 min on 16 vCPUs (AMD EPYC).", "r²SCAN+rVV10 single point (76 atoms, 60 k-points, spin-polarised): 4.1 min on 16 vCPUs (AMD EPYC).", "Together these used 1.8 vCPU-hours."]}}